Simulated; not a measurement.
{"formula": "TiCoSb", "space_group": "F-43m", "property": "Seebeck coefficient against doping and temperature", "of": {"carriers": "electrons"}, "method": {"name": "Boltzmann equation at a constant relaxation time, on r²SCAN's bands with spin–orbit coupling", "program": "The DFT code and BoltzTraP2 26.3.1"}, "notes": ["BoltzTraP2 interpolated the bands from 159 k-points that symmetry leaves distinct, and misses further points near the edges by about 1 meV.", "In an intermetallic compound of a transition metal, HSE06 can make the gap far too wide.", "Each mass is that of one parabolic band with as many electrons and the same conductivity or Seebeck coefficient. Those are of the electrons alone, and count the undoped crystal's own among them.", "While one sign of carrier conducts, the coefficient depends on how the relaxation time changes with energy, and not on its length. The second set of values has scattering in proportion to the density of states, which in doped crystals missed measurements by more, nearly always falling short, and sometimes had the wrong sign.", "Doping only moves the Fermi level in the static crystal's bands, which is crude at 10²¹ per cm³. Phonon drag and polarons are left out, and whether the crystal can be so doped or so heated isn't calculated.", "The remaining notes are on the crystal's structure and ground state.", "The gap in r²SCAN is typically 20 to 30% too narrow, by our tests."], "caution": "Some of these results are doubtful; see the notes after them.", "values": {"net_doping_per_cm3": [1e+18, 1e+19, 1e+20, 1e+21], "seebeck_coefficient_microvolt_per_K": {"300 K": [-685, -487, -291, -116], "600 K": [-774, -576, -378, -190], "900 K": [-385, -618, -431, -238]}, "seebeck_coefficient_with_scattering_by_density_of_states_microvolt_per_K": {"300 K": [-642, -444, -250, -86], "600 K": [-727, -529, -332, -147], "900 K": [-509, -570, -378, -186]}, "conductivity_over_relaxation_time_1e18_per_ohm_m_s": {"300 K": [0.014, 0.14, 1.4, 14], "600 K": [0.014, 0.14, 1.4, 14], "900 K": [0.025, 0.14, 1.4, 14]}, "undoped_seebeck_coefficient_microvolt_per_K": {"600 K": 165, "900 K": 78}, "undoped_seebeck_coefficient_with_scattering_by_density_of_states_microvolt_per_K": {"600 K": -60, "900 K": -177}, "undoped_conductivity_over_relaxation_time_1e18_per_ohm_m_s": {"600 K": 0.00023, "900 K": 0.021}, "undoped_carriers_of_each_sign_per_cm3": {"600 K": 7300000000000000.0, "900 K": 7.2e+17}, "fermi_level_above_the_conduction_band_bottom_eV": {"300 K": [-0.14, -0.08, -0.02, 0.07], "600 K": [-0.34, -0.22, -0.1, 0.05], "900 K": [-0.53, -0.37, -0.19, 0.0]}, "conductivity_mass_in_electron_masses": {"300 K": [2.0, 2.0, 2.0, 2.0], "600 K": [2.0, 2.0, 2.0, 2.0], "900 K": [2.0, 2.0, 2.0, 2.0]}, "seebeck_mass_in_electron_masses": {"300 K": [4.4, 4.4, 4.4, 4.3], "600 K": [4.4, 4.4, 4.4, 4.4], "900 K": [4.4, 4.4, 4.4, 4.4]}, "highest_power_factor_over_relaxation_time_1e10_W_per_m_K2_s": {"300 K": 19, "600 K": 52, "900 K": 79}, "doping_at_that_power_factor_per_cm3": {"300 K": 8e+20, "600 K": 1e+21, "900 K": 1e+21}, "seebeck_coefficient_at_that_power_factor_microvolt_per_K": {"300 K": -131, "600 K": -190, "900 K": -238}, "gap_of_these_bands_eV": 1.18}, "structure": {"cell": {"a": 5.853}, "sites": [["Ti", "4a", 0, 0, 0], ["Co", "4c", 0.25, 0.25, 0.25], ["Sb", "4b", 0.5, 0.5, 0.5]], "relaxed_in": "r²SCAN", "starting_structure": "a calculated one from the Materials Project"}, "ground_state": {"method": "r²SCAN", "program": "dft", "energy_above_hull_meV_per_atom": 0, "magnetic_order": "none"}, "notes_on_the_results": {"notes": ["The undoped crystal's own electrons and holes change the coefficient by 10 μV/K or more up to 10¹⁹ per cm³ at 900 K, and the second set's often at heavier doping and lower temperature too. Those values hang on the gap, and on giving electrons and holes the same relaxation time. HSE06 gives these bands a gap of 1.40 eV.", "The bands have a gap of 1.18 eV, against a gap of 1.20 eV without spin–orbit coupling.", "Within 0.3 eV of their bottom, the conduction bands have minima at X (3 valleys) and at X (3 valleys, 0.25 eV higher). Valleys with a barrier of under 15 meV between them count as one.", "The undoped values hang on the gap, and the coefficient above all on the assumption that electrons and holes have the same relaxation time. At 600 and 900 K the two sets disagree even in its sign, so the bands alone don't settle it. At 600 K they hold only for a perfect crystal, since a real one's defects can outnumber so few carriers. At 600 K the coefficient can be tens of μV/K off, since the sums count no state over 18 kT from the Fermi level. At 300 K the gap is too wide for the sums to give them.", "The highest power factor is sought among the dopings of 10¹⁷ to 10²¹ per cm³ that give the coefficient the carriers' own sign, and leave the Fermi level within 0.5 eV of the gap. At 600 and 900 K it is still rising at one of those limits."], "on_the_method": {"known_error": "In our only tests with gaps over 1 eV in r²SCAN, on three oxides and TiCoSb, whose gaps reach 2.2 eV, it fell short of all 14 measured coefficients, typically by a third."}}, "run_times": {"this_property": ["r²SCAN+SOC single point with band energies, 3 runs (3 atoms, 6×6×6 k-mesh): from 10 s (bands at 35 k-points) to 18 s (bands at 129 k-points) on 4 vCPUs (AMD EPYC), summing to 41 s.", "BoltzTraP2, band interpolation and Boltzmann transport (3 atoms, 16 bands, 159 irreducible k-points): 26 s on 4 vCPUs (AMD EPYC).", "BoltzTraP2, band interpolation and search for valleys (3 atoms, 16 bands, 159 irreducible k-points): 9 s on 4 vCPUs (AMD EPYC).", "Together these used 5.1 vCPU-minutes."]}}